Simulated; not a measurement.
{"formula": "MnNbMoO6", "space_group": "P4_2nm", "property": "phonon spectrum", "method": {"name": "harmonic phonons by finite displacements in r²SCAN+U", "program": "Our DFT code for the forces and phonopy 4.13 for the interpolation, with our own scripts for the force constants and sums", "known_error": "In our tests of r²SCAN, 11 of 136 crystals with a measured structure had an imaginary mode, and in 7 crystals whose lowest mode was at 20i to 73i cm⁻¹, VASP's lay within 9 cm⁻¹ of it."}, "notes": ["The force constants are from frozen waves at 6 distinct wavevectors, on a superlattice that is at least 9 Å across.", "The LO–TO splitting is from Born charges and ε∞ found by perturbation theory in our DFT code with PBEsol+U, on the crystal as relaxed in PBEsol+U, with a U of 3.9 eV on Mn and 4.38 eV on Mo, so the longitudinal modes and the highest frequency are less sure than the rest.", "The zone's boundary is listed only where a wave doubles the cell.", "The dispersion's lines are in the reciprocal axes of the conventional cell, and run from Γ up to the wave that doubles the primitive cell. A point with * is interpolated, which is least sure for the lowest branches, and can make a real mode imaginary. At ζ = 0 the longitudinal modes have their shift for that direction. On a superlattice under 10 Å across, a low mode with * can be off by half or more, as one was in our test of HfVGe.", "A negative frequency is an imaginary one.", "The remaining notes are on the crystal's structure and ground state.", "The gap in r²SCAN+U may be too narrow, but a U on Mo or W can also open a gap in a crystal that is really a metal.", "r²SCAN+U can choose the wrong magnetic order, or give one to a crystal that really has none."], "caution": "Some of these results are doubtful; see the notes after them.", "structure": {"cell": {"a": 4.697, "c": 9.436}, "sites": [["Mn", "2a", 0, 0, 0], ["Nb", "2a", 0, 0, 0.3413], ["Mo", "2a", 0, 0, 0.6666], ["O", "4c", 0.1898, 0.1898, 0.499], ["O", "4c", 0.2081, 0.2081, 0.8225], ["O", "4c", 0.215, 0.215, 0.1787]], "relaxed_in": "r²SCAN+U (U = 1.7 eV on Mn and 2.7 eV on Mo)", "starting_structure": "a calculated one from the Alexandria database"}, "values": {"has_imaginary_modes": true, "most_imaginary_frequency_cm-1": -29, "most_imaginary_at": "A", "highest_frequency_cm-1": 826, "optical_frequencies_at_gamma_cm-1": [43, 43, 124, 126, 126, 133, 145, 145, 199, 199, 205, 225, 226, 226, 238, 243, 243, 249, 283, 283, 297, 297, 297, 309, 312, 312, 367, 367, 400, 401, 403, 405, 405, 419, 431, 431, 448, 477, 477, 501, 547, 547, 582, 598, 598, 603, 613, 644, 700, 809, 826], "frequencies_at_zone_boundary_cm-1": {"A": [-29, -29, 77, 77, 118, 118, 154, 158, 162, 162, 180, 183, 189, 189, 213, 213, 231, 234, 249, 249, 272, 287, 297, 304, 316, 319, 322, 355, 356, 356, 371, 371, 384, 386, 397, 397, 428, 428, 444, 444, 463, 463, 463, 476, 541, 541, 608, 608, 630, 643, 751, 755, 781, 786], "M": [5, 5, 70, 70, 107, 107, 118, 118, 150, 150, 206, 206, 211, 211, 233, 233, 235, 235, 269, 269, 271, 271, 300, 300, 319, 319, 320, 320, 326, 326, 386, 386, 386, 386, 391, 391, 434, 434, 446, 446, 461, 461, 469, 469, 541, 541, 609, 609, 637, 637, 753, 753, 783, 783], "Z": [28, 28, 63, 63, 94, 94, 124, 124, 145, 145, 157, 157, 179, 179, 201, 201, 242, 242, 278, 278, 280, 280, 283, 283, 304, 304, 309, 309, 375, 375, 398, 398, 399, 399, 411, 411, 434, 434, 453, 453, 473, 473, 547, 547, 590, 590, 598, 598, 611, 611, 704, 704, 823, 823], "X": [58, 58, 133, 133, 138, 138, 149, 149, 157, 157, 167, 167, 195, 195, 224, 224, 232, 232, 260, 260, 271, 271, 273, 273, 287, 287, 312, 312, 349, 349, 364, 364, 392, 392, 398, 398, 437, 437, 455, 455, 486, 486, 519, 519, 563, 563, 626, 626, 644, 644, 745, 745, 792, 792], "R": [69, 69, 124, 124, 139, 139, 151, 151, 157, 157, 172, 172, 195, 195, 207, 207, 237, 237, 250, 250, 258, 258, 277, 277, 304, 304, 317, 317, 350, 350, 366, 366, 380, 380, 414, 414, 427, 427, 468, 468, 483, 483, 519, 519, 555, 555, 628, 628, 643, 643, 746, 746, 791, 791]}, "dispersion_cm-1": {"(ζ, 0, 0)": {"ζ = 0": [0, 0, 0, 43, 68, 124, 126, 128, 133, 145, 174, 199, 205, 225, 226, 226, 227, 238, 243, 249, 282, 283, 289, 297, 297, 297, 309, 312, 350, 367, 372, 400, 401, 403, 405, 405, 419, 431, 431, 448, 477, 501, 529, 547, 582, 595, 598, 603, 613, 644, 700, 748, 809, 826], "ζ = 1/4*": [52, 77, 94, 97, 111, 114, 127, 131, 155, 168, 175, 192, 198, 202, 208, 221, 228, 239, 247, 259, 267, 275, 287, 292, 298, 299, 305, 305, 346, 361, 370, 379, 380, 402, 403, 413, 428, 430, 446, 451, 478, 495, 512, 534, 571, 575, 614, 619, 640, 646, 722, 751, 799, 809], "ζ = 1/2": [58, 58, 133, 133, 138, 138, 149, 149, 157, 157, 167, 167, 195, 195, 224, 224, 232, 232, 260, 260, 271, 271, 273, 273, 287, 287, 312, 312, 349, 349, 364, 364, 392, 392, 398, 398, 437, 437, 455, 455, 486, 486, 519, 519, 563, 563, 626, 626, 644, 644, 745, 745, 792, 792]}, "(ζ, ζ, 0)": {"ζ = 0": [0, 0, 0, 43, 68, 124, 126, 128, 133, 145, 174, 199, 205, 225, 226, 226, 227, 238, 243, 249, 282, 283, 289, 297, 297, 297, 309, 312, 350, 367, 372, 400, 401, 403, 405, 405, 419, 431, 431, 448, 477, 501, 529, 547, 582, 595, 598, 603, 613, 644, 700, 748, 809, 826], "ζ = 1/4*": [53, 69, 73, 93, 120, 128, 139, 150, 157, 158, 175, 181, 206, 210, 220, 227, 233, 245, 247, 256, 264, 265, 276, 287, 299, 305, 313, 323, 346, 354, 357, 369, 392, 400, 405, 409, 422, 438, 448, 452, 470, 479, 490, 544, 550, 565, 603, 611, 628, 648, 735, 766, 794, 805], "ζ = 1/2": [5, 5, 70, 70, 107, 107, 118, 118, 150, 150, 206, 206, 211, 211, 233, 233, 235, 235, 269, 269, 271, 271, 300, 300, 319, 319, 320, 320, 326, 326, 386, 386, 386, 386, 391, 391, 434, 434, 446, 446, 461, 461, 469, 469, 541, 541, 609, 609, 637, 637, 753, 753, 783, 783]}, "(0, 0, ζ)": {"ζ = 0": [0, 0, 0, 43, 43, 124, 126, 126, 133, 145, 145, 199, 199, 205, 226, 226, 226, 238, 243, 243, 276, 283, 283, 297, 297, 309, 312, 312, 367, 367, 396, 400, 401, 405, 405, 419, 431, 431, 448, 457, 477, 477, 547, 547, 582, 598, 598, 600, 611, 613, 700, 705, 817, 826], "ζ = 1/4*": [26, 26, 45, 45, 65, 116, 116, 136, 139, 142, 142, 182, 189, 201, 201, 210, 243, 243, 249, 264, 281, 283, 283, 300, 300, 301, 311, 311, 370, 370, 397, 400, 402, 402, 404, 417, 432, 432, 449, 456, 475, 475, 547, 547, 584, 596, 598, 598, 611, 612, 702, 705, 819, 825], "ζ = 1/2": [28, 28, 63, 63, 94, 94, 124, 124, 145, 145, 157, 157, 179, 179, 201, 201, 242, 242, 278, 278, 280, 280, 283, 283, 304, 304, 309, 309, 375, 375, 398, 398, 399, 399, 411, 411, 434, 434, 453, 453, 473, 473, 547, 547, 590, 590, 598, 598, 611, 611, 704, 704, 823, 823]}}, "density_of_states": {"bin_width_cm-1": 50, "percent_of_modes": [1, 5, 9, 10, 10, 11, 8, 9, 10, 7, 3, 3, 7, 0, 2, 4, 1], "percent_imaginary": "<0.1"}, "mean_frequency_cm-1": null, "zero_point_energy_meV_per_atom": null, "vibrational_entropy_J_per_K_mol_atoms": null, "isochoric_heat_capacity_J_per_K_mol_atoms": null}, "ground_state": {"method": "r²SCAN+U", "program": "our DFT code", "energy_above_hull_meV_per_atom": 52, "magnetic_order": "antiferromagnetic"}, "notes_on_the_results": {"notes": ["There are imaginary modes at 1 of the 6 wavevectors that were calculated. The lowest calculated mode is 29i cm⁻¹ at A. It has 57% of its kinetic energy on Nb, 24% on Mo and 16% on Mn, and moves the atoms mostly perpendicular to c. Nb moves furthest. So the crystal would distort at 0 K, unless zero-point motion prevents it. Heat can make such a structure stable, which harmonic phonons can't show.", "The optical frequencies at Γ are without the shift of the longitudinal modes, which takes none above the highest.", "The sums over the modes don't count as values, since they need every mode to be real. With every imaginary mode taken as a real one of the same size, the sums over the zone give a mean frequency of 355 cm⁻¹, a zero-point energy of 66.0 meV per atom, and at 298 K an entropy of 19.2 and a heat capacity of 19.2 J/(K·mol of atoms). The lowest gap in the spectrum runs from 651 to 700 cm⁻¹.", "The forces are those of its calculated antiferromagnetic order at 0 K."]}, "run_times": {"this_property": ["Our DFT code, r²SCAN+U single point, 74 runs (spin-polarised): from 41 s (36 atoms, 256 k-points) to 11 min (72 atoms, 128 k-points) on 16 vCPUs (AMD EPYC), summing to 5.8 h.", "Our DFT code, PBEsol+U single point, 2 runs (36 atoms, 32 k-points, spin-polarised): 21 to 23 s each on 4 vCPUs (AMD EPYC).", "Our DFT code, PBEsol+U single point (36 atoms, 100 k-points, spin-polarised): 18 s on 16 vCPUs (AMD EPYC).", "Our DFT code, PBEsol+U search for the lowest filling of the orbitals (36 atoms, 9 k-points, spin-polarised, light settings): 86 s on 4 vCPUs (AMD EPYC).", "Our DFT code, PBEsol+U relaxation (36 atoms, 32 k-points, spin-polarised, 8 steps): 23 s on 16 vCPUs (AMD EPYC).", "Our DFT code, PBEsol+U single point with band energies, 3 runs (36 atoms, 100 k-points, spin-polarised): from 30 s (bands at 20 k-points) to 39 s (bands at 41 k-points) on 16 vCPUs (AMD EPYC), summing to 1.7 min.", "Our DFT code, PBEsol+U DFPT permittivity and Born charges with their ground state (36 atoms, 75 k-points, further k-points of its own for the field's response, spin-polarised): 3.1 min on 16 vCPUs (AMD EPYC).", "phonopy, phonon spectrum and thermal properties from given force constants (18 atoms): 3 s on 4 vCPUs (AMD EPYC).", "phonopy, phonon density of states from given force constants (18 atoms): 2 s on 4 vCPUs (AMD EPYC).", "phonopy, phonon dispersion from given force constants (18 atoms): 2 s on 4 vCPUs (AMD EPYC).", "Together these used 95 vCPU-hours."]}}